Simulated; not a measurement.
{"material": "amorphous GeO₂ on SiGe", "family": "amorphous insulators on silicon, germanium and other cubic channels", "design": {"channel": "SiGe", "host": "Ge", "guest": null, "share": 0.4, "nitrogen": 0}, "what": "one periodic stack of amorphous GeO₂ and SiGe(001), with two interfaces", "formula": "Ge88O104Si44", "method": "A stack is periodic, with two abrupt interfaces on SiGe(001), and has no native oxide, interlayer, hydrogen or fixed charge. The insulator has just enough extra anions to take the electrons of the faces' cut bonds. The channel is an unstrained, ordered cell of eight atoms, and not a random alloy. The insulator was melted and quenched between the faces by the learned potential PET-MAD, with every mass set to 25 u, under restraints that keep the channel whole, its back bonds free of anions, the anions apart and the film unpolarised. Then r²SCAN relaxed it for up to about eight steps at one k-point, with the channel's inner planes held, and lined up the two sides by the potentials at their atoms. The insulator's edges are medians over 6 cells of the glass alone, which PET-MAD quenched and r²SCAN relaxed. They are from PBE0 with 1/ε∞ of exact exchange, in one snapshot of PET-MAD's zero-point and 300 K vibrations. The channel's edges are HSE06's at r²SCAN's lattice, with the valence edge raised as spin–orbit coupling raises r²SCAN's. The code is our DFT code, but for the channel's lattice and spin–orbit shift and the glass's ε∞, which are VASP's.", "check_against_measurements": {"summary": "This method failed its check, against internal photoemission from one group on 12 channels and photoemission from seven groups on silicon. Between channels, a change in the insulator's conduction edge over the channel's valence edge was 0.68 eV off (root mean square), where 0.5 was allowed and predicting no change gives 0.70. A change of insulator was 0.69 eV off for electrons, against 0.64, and 0.87 for holes, against 0.92. Without silica, both were about twice as far off as predicting no change. Against internal photoemission, the conduction edges of insulators other than silica lay 0.5 eV too low on silicon, on average, and 0.5 eV too high on germanium. Barriers for holes were 0.7 eV too high on average, and Al₂O₃'s and HfO₂'s on silicon 0.9 to 2.3 eV too high. Nine of the alloy channels weren't compared, SiGe among them. The channel's gap, which the barrier for electrons subtracts, is unchecked, as are the density, the permittivity and the bonds.", "properties": {}}, "caveats": ["The potential feels no long-range field, and it sets where the ions near the interface end up, and so the interface's dipole. Melting eight pairs again in r²SCAN moved their mean barriers by up to 0.7 eV, and the standard errors leave that out.", "A stack has a gap if r²SCAN gives it over 0.3 eV at its one k-point. The others are averaged in, and the mean is unsound if they are the majority.", "By our own rule, a cell is partly crystallised if its cations' strongest Bragg peak is over half a perfect crystal's. Glassy ones have 0.15 to 0.4 of it, and some lie between.", "The hybrid's gaps of these glasses can miss those of real films by about 2 eV either way. Silica's is 9.9 eV against a measured 8.9 (Afanas'ev and Stesmans, 2000)."], "this_stack": {"electron_barrier_ev": 1.098, "hole_barrier_ev": 4.666, "r2scan_gap_at_one_k_point_ev": 0.473}, "mean_of_all_stacks": {"electron_barrier_ev": null, "hole_barrier_ev": null, "percent_with_a_gap": 40.0}, "partly_crystallised": false, "strongest_bragg_peak_of_the_cations": 0.166, "mean_atom_of_the_channel_faces": {"bonds_to_insulator_anions": 2.125, "bonds_to_insulator_cations": 0.0, "bonds_along_the_face": 0.0, "share_with_under_four_bonds": 0.0}, "largest_force_left_ev_angstrom": 0.043, "quench_ps": 14.1, "structure_from_learned_potential": {"lattice_angstrom": [[11.106, 0.0, 0.0], [0.0, 11.106, 0.0], [0.0, 0.0, 33.56]], "sites_fractional": [["Si", 0.9998, 0.9885, 0.4113], ["Ge", 0.2637, 0.2761, 0.4184], ["Si", 0.982, 0.4895, 0.4115], ["Ge", 0.2614, 0.7817, 0.4087], ["Si", 0.4947, 0.9224, 0.4296], ["Ge", 0.768, 0.2816, 0.4102], ["Si", 0.4988, 0.4675, 0.4134], ["Ge", 0.7872, 0.783, 0.4136], ["Si", 0.1246, 0.3807, 0.3728], ["Ge", 0.3761, 0.1194, 0.3776], ["Si", 0.117, 0.8776, 0.3664], ["Ge", 0.3902, 0.6257, 0.3767], ["Si", 0.6213, 0.3731, 0.3664], ["Ge", 0.8826, 0.1261, 0.3732], ["Si", 0.6242, 0.881, 0.3749], ["Ge", 0.8807, 0.6291, 0.3709], ["Si", 0.0065, 0.2519, 0.3317], ["Ge", 0.2487, 0.0065, 0.3308], ["Si", 0.002, 0.7471, 0.3286], ["Ge", 0.2527, 0.5075, 0.333], ["Si", 0.4983, 0.2422, 0.3308], ["Ge", 0.7461, 0.0066, 0.3324], ["Si", 0.508, 0.7506, 0.3327], ["Ge", 0.7478, 0.5058, 0.3302], ["Si", 0.1223, 0.125, 0.2896], ["Ge", 0.3778, 0.375, 0.2896], ["Si", 0.1223, 0.625, 0.2896], ["Ge", 0.3778, 0.875, 0.2896], ["Si", 0.6223, 0.125, 0.2896], ["Ge", 0.8778, 0.375, 0.2896], ["Si", 0.6223, 0.625, 0.2896], ["Ge", 0.8778, 0.875, 0.2896], ["Si", 0.0027, 0.0, 0.2482], ["Ge", 0.2472, 0.25, 0.2482], ["Si", 0.0027, 0.5, 0.2482], ["Ge", 0.2472, 0.75, 0.2482], ["Si", 0.5027, 0.0, 0.2482], ["Ge", 0.7472, 0.25, 0.2482], ["Si", 0.5027, 0.5, 0.2482], ["Ge", 0.7472, 0.75, 0.2482], ["Si", 0.1223, 0.375, 0.2068], ["Ge", 0.3778, 0.125, 0.2068], ["Si", 0.1223, 0.875, 0.2068], ["Ge", 0.3778, 0.625, 0.2068], ["Si", 0.6223, 0.375, 0.2068], ["Ge", 0.8778, 0.125, 0.2068], ["Si", 0.6223, 0.875, 0.2068], ["Ge", 0.8778, 0.625, 0.2068], ["Si", 0.0027, 0.25, 0.1655], ["Ge", 0.2472, 0.0, 0.1655], ["Si", 0.0027, 0.75, 0.1655], ["Ge", 0.2472, 0.5, 0.1655], ["Si", 0.5027, 0.25, 0.1655], ["Ge", 0.7472, 0.0, 0.1655], ["Si", 0.5027, 0.75, 0.1655], ["Ge", 0.7472, 0.5, 0.1655], ["Si", 0.1223, 0.125, 0.1241], ["Ge", 0.3778, 0.375, 0.1241], ["Si", 0.1223, 0.625, 0.1241], ["Ge", 0.3778, 0.875, 0.1241], ["Si", 0.6223, 0.125, 0.1241], ["Ge", 0.8778, 0.375, 0.1241], ["Si", 0.6223, 0.625, 0.1241], ["Ge", 0.8778, 0.875, 0.1241], ["Si", 0.0118, 0.9923, 0.0824], ["Ge", 0.2543, 0.2437, 0.0822], ["Si", 0.9986, 0.5077, 0.0828], ["Ge", 0.2535, 0.7471, 0.0809], ["Si", 0.5124, 0.9938, 0.0823], ["Ge", 0.7484, 0.2465, 0.0822], ["Si", 0.508, 0.4917, 0.0837], ["Ge", 0.7507, 0.7492, 0.0782], ["Si", 0.1252, 0.3794, 0.0473], ["Ge", 0.3941, 0.1203, 0.0417], ["Si", 0.1293, 0.8703, 0.0379], ["Ge", 0.3848, 0.6069, 0.0412], ["Si", 0.6179, 0.3684, 0.0397], ["Ge", 0.893, 0.1235, 0.0445], ["Si", 0.6331, 0.8807, 0.0351], ["Ge", 0.8864, 0.6307, 0.0343], ["Si", 0.9913, 0.2746, 0.0085], ["Ge", 0.2888, 0.9729, 0.0004], ["Si", 0.0437, 0.7295, 0.9918], ["Ge", 0.2337, 0.5038, 0.0018], ["Si", 0.5299, 0.2192, 0.9966], ["Ge", 0.7571, 0.0277, 0.9987], ["Si", 0.5105, 0.7804, 0.9868], ["Ge", 0.7651, 0.471, 0.9998], ["O", 0.4977, 0.3232, 0.5903], ["O", 0.6538, 0.1474, 0.9889], ["O", 0.8035, 0.6499, 0.9063], ["Ge", 0.3192, 0.0541, 0.7586], ["Ge", 0.9444, 0.2022, 0.6057], ["O", 0.7963, 0.7098, 0.8114], ["O", 0.6177, 0.1624, 0.5311], ["O", 0.9652, 0.4547, 0.9232], ["O", 0.8628, 0.2854, 0.5695], ["O", 0.6795, 0.2483, 0.6219], ["Ge", 0.7487, 0.3904, 0.817], ["O", 0.0466, 0.1057, 0.7953], ["Ge", 0.1338, 0.6535, 0.8619], ["O", 0.9928, 0.0561, 0.5927], ["Ge", 0.4477, 0.8394, 0.6406], ["O", 0.5564, 0.7634, 0.9414], ["Ge", 0.4427, 0.2655, 0.8638], ["O", 0.5617, 0.2992, 0.741], ["O", 0.6041, 0.4446, 0.8036], ["O", 0.5458, 0.9998, 0.9232], ["O", 0.1, 0.5303, 0.7541], ["O", 0.8218, 0.7451, 0.727], ["O", 0.6859, 0.8158, 0.8684], ["O", 0.3919, 0.8583, 0.5915], ["O", 0.8156, 0.9958, 0.951], ["O", 0.5309, 0.0429, 0.4551], ["O", 0.6505, 0.9133, 0.5148], ["O", 0.4243, 0.2608, 0.8121], ["Ge", 0.966, 0.4454, 0.7505], ["O", 0.5622, 0.4183, 0.5216], ["O", 0.1524, 0.3537, 0.8093], ["O", 0.3894, 0.4043, 0.8807], ["O", 0.9586, 0.0494, 0.7167], ["O", 0.227, 0.6105, 0.821], ["O", 0.6947, 0.6248, 0.6654], ["Ge", 0.4144, 0.0874, 0.9276], ["O", 0.282, 0.3269, 0.5434], ["Ge", 0.8341, 0.7345, 0.8634], ["O", 0.696, 0.0992, 0.7035], ["O", 0.042, 0.3985, 0.5213], ["O", 0.5015, 0.0772, 0.6012], ["O", 0.7717, 0.4312, 0.8658], ["O", 0.8501, 0.9385, 0.6506], ["O", 0.5205, 0.4532, 0.6651], ["O", 0.743, 0.7705, 0.591], ["O", 0.5793, 0.6735, 0.5264], ["Ge", 0.0805, 0.6673, 0.5778], ["O", 0.1657, 0.8029, 0.8787], ["Ge", 0.1904, 0.3789, 0.5049], ["O", 0.2427, 0.5205, 0.4896], ["O", 0.2859, 0.0256, 0.9502], ["O", 0.8989, 0.8923, 0.4275], ["Ge", 0.8817, 0.0674, 0.9095], ["Ge", 0.8172, 0.4956, 0.9101], ["O", 0.7175, 0.4667, 0.9496], ["Ge", 0.1366, 0.636, 0.4818], ["O", 0.2093, 0.7531, 0.4574], ["O", 0.3794, 0.8424, 0.9907], ["O", 0.5956, 0.2428, 0.8745], ["Ge", 0.9039, 0.4207, 0.5445], ["Ge", 0.6306, 0.1495, 0.5838], ["O", 0.4443, 0.6885, 0.6547], ["Ge", 0.5701, 0.8566, 0.8993], ["O", 0.1074, 0.8979, 0.6553], ["Ge", 0.793, 0.6266, 0.6067], ["Ge", 0.3807, 0.0114, 0.5769], ["O", 0.4827, 0.2065, 0.6703], ["O", 0.2543, 0.1978, 0.7546], ["O", 0.2138, 0.9675, 0.731], ["Ge", 0.8341, 0.6314, 0.6924], ["O", 0.0115, 0.8481, 0.7728], ["Ge", 0.1162, 0.236, 0.7761], ["Ge", 0.5533, 0.0365, 0.5074], ["O", 0.0648, 0.6868, 0.5234], ["O", 0.5001, 0.646, 0.0054], ["O", 0.1923, 0.1393, 0.6684], ["O", 0.7488, 0.7274, 0.4619], ["O", 0.0352, 0.5699, 0.4471], ["Ge", 0.5608, 0.5434, 0.554], ["O", 0.9098, 0.5547, 0.5749], ["Ge", 0.6281, 0.7739, 0.4912], ["Ge", 0.4776, 0.9297, 0.8186], ["O", 0.0884, 0.0702, 0.4345], ["O", 0.3561, 0.9161, 0.4146], ["O", 0.3931, 0.3761, 0.4267], ["Ge", 0.0218, 0.3073, 0.9225], ["O", 0.7373, 0.03, 0.5879], ["O", 0.5983, 0.5032, 0.4475], ["O", 0.0159, 0.7965, 0.9504], ["Ge", 0.8394, 0.0799, 0.6852], ["O", 0.5115, 0.801, 0.4565], ["O", 0.5192, 0.833, 0.7796], ["Ge", 0.2606, 0.4317, 0.9095], ["O", 0.0364, 0.0242, 0.911], ["Ge", 0.5449, 0.5994, 0.6831], ["O", 0.779, 0.0503, 0.8707], ["Ge", 0.3602, 0.3966, 0.5817], ["O", 0.296, 0.4302, 0.9603], ["Ge", 0.9651, 0.0011, 0.7674], ["O", 0.2022, 0.2737, 0.4669], ["O", 0.543, 0.6216, 0.7335], ["O", 0.1579, 0.3164, 0.897], ["O", 0.3597, 0.9413, 0.6664], ["O", 0.3589, 0.4634, 0.7677], ["Ge", 0.2114, 0.2108, 0.6227], ["O", 0.3358, 0.9902, 0.8049], ["O", 0.4572, 0.2203, 0.9544], ["Ge", 0.6693, 0.4068, 0.4839], ["O", 0.9025, 0.6545, 0.6451], ["Ge", 0.7202, 0.9028, 0.6176], ["O", 0.2943, 0.3459, 0.6264], ["O", 0.674, 0.5302, 0.5905], ["O", 0.7556, 0.2334, 0.8105], ["O", 0.4112, 0.544, 0.5728], ["Ge", 0.2137, 0.4885, 0.789], ["O", 0.9183, 0.8644, 0.8741], ["O", 0.8882, 0.1954, 0.6543], ["O", 0.3638, 0.141, 0.8819], ["O", 0.4062, 0.0138, 0.5254], ["O", 0.8022, 0.458, 0.5064], ["O", 0.0638, 0.2389, 0.9681], ["O", 0.8134, 0.9572, 0.7775], ["O", 0.4496, 0.8589, 0.8645], ["Ge", 0.6796, 0.1404, 0.8451], ["O", 0.2522, 0.0931, 0.5894], ["O", 0.4623, 0.0554, 0.7363], ["O", 0.8783, 0.3565, 0.9959], ["O", 0.5803, 0.0488, 0.8193], ["O", 0.6944, 0.2719, 0.458], ["O", 0.9916, 0.8086, 0.5859], ["Ge", 0.9964, 0.9222, 0.62], ["O", 0.0119, 0.2965, 0.7419], ["O", 0.2026, 0.573, 0.9007], ["Ge", 0.5528, 0.1634, 0.7148], ["Ge", 0.4835, 0.3695, 0.7802], ["O", 0.0794, 0.2808, 0.6062], ["Ge", 0.2153, 0.9865, 0.6797], ["O", 0.5973, 0.8889, 0.6487], ["O", 0.8773, 0.395, 0.4236], ["Ge", 0.8569, 0.8011, 0.7752], ["O", 0.8894, 0.4931, 0.7075], ["O", 0.8999, 0.2246, 0.9053], ["O", 0.9819, 0.6385, 0.8529], ["Ge", 0.546, 0.3188, 0.6408], ["Ge", 0.0464, 0.868, 0.9043], ["O", 0.1376, 0.621, 0.9842], ["Ge", 0.5192, 0.6719, 0.787], ["O", 0.8604, 0.4582, 0.7882]]}, "structure_after_r2scan": {"lattice_angstrom": [[11.106, 0.0, 0.0], [0.0, 11.106, 0.0], [0.0, 0.0, 33.56]], "sites_fractional": [["Si", 0.9988, 0.986, 0.4152], ["Ge", 0.2625, 0.2857, 0.418], ["Si", 0.981, 0.4868, 0.4116], ["Ge", 0.2602, 0.7839, 0.4087], ["Si", 0.495, 0.9203, 0.4286], ["Ge", 0.7667, 0.2823, 0.4106], ["Si", 0.4945, 0.4716, 0.4137], ["Ge", 0.7861, 0.7829, 0.4155], ["Si", 0.1225, 0.3815, 0.371], ["Ge", 0.3649, 0.1295, 0.3753], ["Si", 0.1124, 0.8774, 0.3682], ["Ge", 0.3876, 0.6284, 0.3774], ["Si", 0.6197, 0.3749, 0.3679], ["Ge", 0.8828, 0.1252, 0.3762], ["Si", 0.6267, 0.8797, 0.3745], ["Ge", 0.8787, 0.6294, 0.3718], ["Si", 0.003, 0.2488, 0.332], ["Ge", 0.2453, 0.0023, 0.3312], ["Si", 0.0018, 0.7474, 0.329], ["Ge", 0.2539, 0.5076, 0.3325], ["Si", 0.4992, 0.2434, 0.3312], ["Ge", 0.7494, 0.0079, 0.3327], ["Si", 0.5075, 0.7503, 0.3328], ["Ge", 0.747, 0.5048, 0.3303], ["Si", 0.1223, 0.125, 0.2896], ["Ge", 0.3778, 0.375, 0.2896], ["Si", 0.1223, 0.625, 0.2896], ["Ge", 0.3778, 0.875, 0.2896], ["Si", 0.6223, 0.125, 0.2896], ["Ge", 0.8778, 0.375, 0.2896], ["Si", 0.6223, 0.625, 0.2896], ["Ge", 0.8778, 0.875, 0.2896], ["Si", 0.0027, 0.0, 0.2482], ["Ge", 0.2472, 0.25, 0.2482], ["Si", 0.0027, 0.5, 0.2482], ["Ge", 0.2472, 0.75, 0.2482], ["Si", 0.5027, 0.0, 0.2482], ["Ge", 0.7472, 0.25, 0.2482], ["Si", 0.5027, 0.5, 0.2482], ["Ge", 0.7472, 0.75, 0.2482], ["Si", 0.1223, 0.375, 0.2068], ["Ge", 0.3778, 0.125, 0.2068], ["Si", 0.1223, 0.875, 0.2068], ["Ge", 0.3778, 0.625, 0.2068], ["Si", 0.6223, 0.375, 0.2068], ["Ge", 0.8778, 0.125, 0.2068], ["Si", 0.6223, 0.875, 0.2068], ["Ge", 0.8778, 0.625, 0.2068], ["Si", 0.0027, 0.25, 0.1655], ["Ge", 0.2472, 0.0, 0.1655], ["Si", 0.0027, 0.75, 0.1655], ["Ge", 0.2472, 0.5, 0.1655], ["Si", 0.5027, 0.25, 0.1655], ["Ge", 0.7472, 0.0, 0.1655], ["Si", 0.5027, 0.75, 0.1655], ["Ge", 0.7472, 0.5, 0.1655], ["Si", 0.1223, 0.125, 0.1241], ["Ge", 0.3778, 0.375, 0.1241], ["Si", 0.1223, 0.625, 0.1241], ["Ge", 0.3778, 0.875, 0.1241], ["Si", 0.6223, 0.125, 0.1241], ["Ge", 0.8778, 0.375, 0.1241], ["Si", 0.6223, 0.625, 0.1241], ["Ge", 0.8778, 0.875, 0.1241], ["Si", 0.0072, 0.9947, 0.083], ["Ge", 0.2509, 0.2461, 0.0834], ["Si", 0.996, 0.5087, 0.0831], ["Ge", 0.252, 0.7476, 0.0818], ["Si", 0.5092, 0.996, 0.0829], ["Ge", 0.7467, 0.2464, 0.0822], ["Si", 0.5055, 0.4927, 0.0847], ["Ge", 0.7483, 0.7507, 0.0789], ["Si", 0.1192, 0.3767, 0.0479], ["Ge", 0.3852, 0.1204, 0.0433], ["Si", 0.1227, 0.8694, 0.0403], ["Ge", 0.3776, 0.604, 0.043], ["Si", 0.6115, 0.3676, 0.0409], ["Ge", 0.8869, 0.1204, 0.0434], ["Si", 0.6274, 0.8807, 0.0363], ["Ge", 0.8786, 0.6297, 0.0345], ["Si", 0.9831, 0.2754, 0.0092], ["Ge", 0.2797, 0.9701, 0.004], ["Si", 0.0372, 0.7287, 0.9955], ["Ge", 0.2265, 0.5028, 0.0038], ["Si", 0.5213, 0.2178, 0.9992], ["Ge", 0.7466, 0.0252, 0.9989], ["Si", 0.5014, 0.7795, 0.99], ["Ge", 0.7559, 0.4702, 0.0017], ["O", 0.4867, 0.3122, 0.5897], ["O", 0.6451, 0.1471, 0.9909], ["O", 0.7843, 0.6489, 0.909], ["Ge", 0.3017, 0.0496, 0.7594], ["Ge", 0.9306, 0.2028, 0.6061], ["O", 0.7775, 0.7104, 0.8149], ["O", 0.6072, 0.1611, 0.5312], ["O", 0.9452, 0.4493, 0.9213], ["O", 0.8496, 0.2901, 0.571], ["O", 0.665, 0.2437, 0.6235], ["Ge", 0.7241, 0.3957, 0.8175], ["O", 0.0248, 0.0976, 0.7956], ["Ge", 0.1135, 0.65, 0.8641], ["O", 0.977, 0.0565, 0.5929], ["Ge", 0.4293, 0.8371, 0.6383], ["O", 0.5402, 0.7631, 0.9437], ["Ge", 0.4263, 0.2639, 0.8661], ["O", 0.5401, 0.2955, 0.7424], ["O", 0.5801, 0.4506, 0.8022], ["O", 0.5301, 0.9997, 0.9261], ["O", 0.0752, 0.5221, 0.7545], ["O", 0.8088, 0.7309, 0.7295], ["O", 0.6701, 0.8205, 0.8717], ["O", 0.3686, 0.8606, 0.5903], ["O", 0.7954, 0.9926, 0.9498], ["O", 0.5314, 0.0411, 0.4545], ["O", 0.6372, 0.9102, 0.5175], ["O", 0.4076, 0.2585, 0.8143], ["Ge", 0.9408, 0.4381, 0.7507], ["O", 0.559, 0.4134, 0.5223], ["O", 0.1249, 0.3463, 0.8104], ["O", 0.3737, 0.4033, 0.8826], ["O", 0.9401, 0.0432, 0.7166], ["O", 0.2004, 0.6011, 0.8223], ["O", 0.6696, 0.6276, 0.6685], ["Ge", 0.3993, 0.0878, 0.9308], ["O", 0.2742, 0.3217, 0.5414], ["Ge", 0.8147, 0.7373, 0.867], ["O", 0.6806, 0.1, 0.7051], ["O", 0.0356, 0.3947, 0.5241], ["O", 0.4873, 0.0715, 0.6009], ["O", 0.738, 0.4376, 0.8666], ["O", 0.833, 0.9355, 0.6507], ["O", 0.5029, 0.4491, 0.6649], ["O", 0.7344, 0.7702, 0.59], ["O", 0.5714, 0.6737, 0.5276], ["Ge", 0.0763, 0.6745, 0.5738], ["O", 0.1497, 0.7993, 0.8803], ["Ge", 0.1808, 0.3826, 0.5044], ["O", 0.2355, 0.5283, 0.4964], ["O", 0.2739, 0.0215, 0.9534], ["O", 0.8953, 0.8907, 0.4309], ["Ge", 0.8671, 0.0572, 0.908], ["Ge", 0.7968, 0.4939, 0.9108], ["O", 0.7036, 0.4623, 0.9517], ["Ge", 0.1329, 0.6407, 0.4813], ["O", 0.2114, 0.7548, 0.4582], ["O", 0.3695, 0.8387, 0.9954], ["O", 0.5788, 0.238, 0.8766], ["Ge", 0.895, 0.421, 0.5441], ["Ge", 0.6142, 0.1501, 0.5838], ["O", 0.4236, 0.6851, 0.651], ["Ge", 0.5525, 0.8576, 0.9021], ["O", 0.091, 0.901, 0.6556], ["Ge", 0.7881, 0.6268, 0.6039], ["Ge", 0.3662, 0.013, 0.5745], ["O", 0.4662, 0.2042, 0.6707], ["O", 0.2344, 0.1927, 0.7573], ["O", 0.1963, 0.9663, 0.7307], ["Ge", 0.8092, 0.6223, 0.6929], ["O", 0.9925, 0.8421, 0.7746], ["Ge", 0.0928, 0.2287, 0.7767], ["Ge", 0.5457, 0.0351, 0.5066], ["O", 0.0517, 0.6972, 0.5209], ["O", 0.4954, 0.6449, 0.0085], ["O", 0.1875, 0.1393, 0.6682], ["O", 0.7469, 0.7273, 0.4643], ["O", 0.0391, 0.5601, 0.4484], ["Ge", 0.556, 0.5406, 0.5534], ["O", 0.9041, 0.5565, 0.5737], ["Ge", 0.6224, 0.7726, 0.4917], ["Ge", 0.4648, 0.9265, 0.8198], ["O", 0.0895, 0.0553, 0.4416], ["O", 0.3559, 0.9158, 0.4148], ["O", 0.3884, 0.3833, 0.4302], ["Ge", 0.004, 0.3025, 0.9222], ["O", 0.7225, 0.0315, 0.589], ["O", 0.5922, 0.5076, 0.4489], ["O", 0.007, 0.7967, 0.9542], ["Ge", 0.8218, 0.0769, 0.6849], ["O", 0.5079, 0.8001, 0.4567], ["O", 0.5101, 0.827, 0.7819], ["Ge", 0.2432, 0.4295, 0.9108], ["O", 0.0245, 0.0227, 0.9132], ["Ge", 0.5195, 0.5984, 0.6814], ["O", 0.7675, 0.0499, 0.8676], ["Ge", 0.3527, 0.391, 0.5794], ["O", 0.282, 0.4282, 0.9612], ["Ge", 0.9451, 0.9934, 0.7669], ["O", 0.1859, 0.2849, 0.4644], ["O", 0.5011, 0.6227, 0.7314], ["O", 0.1412, 0.3154, 0.8971], ["O", 0.3454, 0.9306, 0.6686], ["O", 0.3309, 0.4527, 0.7682], ["Ge", 0.2003, 0.211, 0.6221], ["O", 0.321, 0.9816, 0.805], ["O", 0.4455, 0.2192, 0.9575], ["Ge", 0.6635, 0.4068, 0.4832], ["O", 0.8813, 0.6445, 0.6464], ["Ge", 0.7039, 0.901, 0.6164], ["O", 0.2842, 0.3457, 0.6245], ["O", 0.6661, 0.5303, 0.5915], ["O", 0.731, 0.2391, 0.8107], ["O", 0.4082, 0.5373, 0.5734], ["Ge", 0.1869, 0.4804, 0.7899], ["O", 0.8993, 0.8658, 0.881], ["O", 0.8753, 0.1925, 0.655], ["O", 0.3468, 0.1414, 0.8852], ["O", 0.396, 0.0166, 0.5236], ["O", 0.7932, 0.4628, 0.5071], ["O", 0.052, 0.2418, 0.9681], ["O", 0.7934, 0.9497, 0.7767], ["O", 0.4342, 0.861, 0.8663], ["Ge", 0.6625, 0.1409, 0.8453], ["O", 0.2381, 0.0935, 0.5886], ["O", 0.4445, 0.0532, 0.7369], ["O", 0.8708, 0.3584, 0.9974], ["O", 0.5629, 0.0488, 0.8195], ["O", 0.6927, 0.2713, 0.4589], ["O", 0.9781, 0.8053, 0.5873], ["Ge", 0.9805, 0.9227, 0.6199], ["O", 0.9859, 0.2883, 0.7432], ["O", 0.1836, 0.5708, 0.9026], ["Ge", 0.5349, 0.161, 0.7153], ["Ge", 0.4602, 0.3664, 0.7811], ["O", 0.0656, 0.2808, 0.6088], ["Ge", 0.2026, 0.9857, 0.6793], ["O", 0.5802, 0.882, 0.6469], ["O", 0.8773, 0.3937, 0.4256], ["Ge", 0.8377, 0.7935, 0.7768], ["O", 0.8594, 0.4816, 0.7084], ["O", 0.8835, 0.2165, 0.9061], ["O", 0.961, 0.6423, 0.8564], ["Ge", 0.5307, 0.3153, 0.6408], ["Ge", 0.0355, 0.8663, 0.9078], ["O", 0.1311, 0.6213, 0.9868], ["Ge", 0.4699, 0.6699, 0.7835], ["O", 0.8427, 0.459, 0.7905]]}, "definitions": "The barrier for holes is the channel's valence edge less the insulator's, and that for electrons is the insulator's conduction edge less the channel's. By our own rule, the glass's valence edge passes over one filled level for every 20 anions, which in oxides usually puts it 0.2 to 0.7 eV under the highest, and with nitrogen can put it further. Its conduction edge passes over up to as many empty levels that are spread over fewer than ten atoms.", "notes_on_the_results": {"why_null": "Most of this design's stacks have no gap, so charge can cross their interfaces and pin the line-up. The mean barriers are left null, as are those of each stack with no gap."}, "run_times": ["r²SCAN and HSE06 on the channel's crystal in our DFT code (8 atoms): 40 s on 16 vCPUs (AMD EPYC).", "melt, quench and vibrations of the glass with PET-MAD, 6 runs (114 atoms): 2,234 to 2,953 s each on 4 vCPUs (AMD EPYC).", "r²SCAN relaxation of the glass in our DFT code, 6 runs (114 atoms): 148 to 634 s each on 16 vCPUs (AMD EPYC, Intel Xeon).", "levels of the glass in our DFT code, once with HSE06 and twice with dielectric-dependent PBE0, 6 runs (114 atoms): 408 to 4,064 s each on 16 vCPUs (AMD EPYC, Intel Xeon).", "melt and quench of the insulator on the channel with PET-MAD, 10 runs (236 atoms): 1,265 to 1,844 s each on 16 vCPUs (AMD EPYC).", "r²SCAN relaxation of the stack in our DFT code, 10 runs (236 atoms): 173 to 905 s each on 16 vCPUs (AMD EPYC, Intel Xeon)."]}